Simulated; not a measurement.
{"formula": "SrAgVO4", "space_group": "P2_1/m", "property": "surface energy and band edges", "of": {"face": "(1 0 1)", "termination": "O, with 3 O at 0.90 Å beneath it as cut"}, "method": {"name": "r²SCAN on a slab, with HSE06 for the band edges that are marked so", "program": "dft", "known_error": "In our tests on ten faces, ionisation energies were on average 0.4 eV off in HSE06 and 0.8 in r²SCAN, and up to 1.1 and 1.7 too low (MgO), and seven faces' affinities 0.3 and 0.4 eV off on average, and up to 0.9 and 1.2; the surface energy is untested."}, "notes": ["The cut breaks 9.8 Sr–O (2.45 to 2.60 Å) and 3.3 Ag–O (2.43 Å) bonds per nm², besides 3.3 Ag–O (3.07 Å) contacts, for the two new faces together.", "The slab is bare and stoichiometric. A learned potential (PET-OMat) chose its cut and starting positions, from which r²SCAN relaxed it, with its middle held. A reconstruction may have been missed.", "The remaining notes are on the crystal's structure and ground state.", "r²SCAN puts Cu's and Ag's filled d levels too high, so such a compound's gap is typically 0.8 to 1.5 eV too narrow, and can close."], "caution": "Some of these results are doubtful; see the notes after them.", "structure": {"cell": {"a": 5.577, "b": 5.825, "c": 7.035, "beta": 113.17}, "sites": [["Ag", "2e", 0.0953, 0.25, 0.4869], ["Sr", "2e", 0.2945, 0.25, 0.0609], ["V", "2e", 0.7223, 0.25, 0.6839], ["O", "2e", 0.4956, 0.25, 0.7967], ["O", "2e", 0.6076, 0.25, 0.4219], ["O", "4f", 0.0729, 0.5194, 0.2211]], "relaxed_in": "r²SCAN", "starting_structure": "a calculated one from the Alexandria database", "slab": {"atoms": 84, "thickness_A": 20.5, "surface_cell": {"a": 5.83, "b": 10.56, "gamma": 90.0}}}, "values": {"surface_energy_J_per_m2": 0.42, "ionisation_energy_eV": 6.2, "electron_affinity_eV": 3.29, "ionisation_energy_hse06_eV": 7.0, "electron_affinity_hse06_eV": 2.97, "gap_at_face_eV": 2.9, "tensile_surface_stress_averaged_over_directions_N_per_m": 0.3, "outer_atoms_move_out_from_slab_middle_A": {"O": 0.27}}, "ground_state": {"method": "r²SCAN", "program": "dft", "energy_above_hull_meV_per_atom": 66, "magnetic_order": "none"}, "notes_on_the_results": {"notes": ["Relaxing moves Ag atoms by up to 1.7 Å, so the values are of a face that has rearranged, and may no longer end as it was cut."]}, "run_times": {"this_property": ["The learned potential PET-OMat, first guess at the structure, which DFT may not use (14 atoms): 15 s on 4 vCPUs (AMD EPYC).", "The learned potential PET-OMat, screening and relaxations of candidate slabs, 3 runs (at most 128 atoms): from 67 s (1 face) to 17 min (13 faces) on 16 vCPUs (AMD EPYC), summing to 22 min.", "r²SCAN relaxation in a fixed cell, 6 runs (cell with vacuum): from 15 s (28 atoms, 9 k-points, 8 steps) to 2.6 min (84 atoms, 6 k-points, 10 steps) on 16 vCPUs, summing to 5.2 min.", "r²SCAN single point, 6 runs (cell with vacuum): from 9 s (28 atoms, 12 k-points) to 37 s (84 atoms, 8 k-points) on 16 vCPUs, summing to 2.1 min.", "r²SCAN single point, 6 runs: from 8 s (14 atoms, 64 k-points) to 25 s (28 atoms, 16 k-points, cell with vacuum) on 4 vCPUs, summing to 78 s.", "r²SCAN single point with band energies, 3 runs (cell with vacuum): from 35 s (42 atoms, 12 k-points, bands at 29 k-points) to 3.9 min (84 atoms, 8 k-points, bands at 22 k-points) on 16 vCPUs, summing to 5.2 min.", "r²SCAN single point with band energies, 2 runs (14 atoms, bands at 1 k-point): 5 s (36 k-points) and 6 s (48 k-points) on 4 vCPUs (AMD EPYC).", "HSE06 single point with band energies (14 atoms, 48 k-points, bands at 2 k-points): 28 s on 16 vCPUs (Intel Xeon).", "HSE06 single point, 3 runs (cell with vacuum): from 21 s (28 atoms, 6 k-points) to 1.7 min (56 atoms, 6 k-points) on 16 vCPUs (AMD EPYC), summing to 2.6 min.", "Together these used 10 vCPU-hours.", "These runs were for 3 cuts of its faces together."]}}